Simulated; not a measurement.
{"material": "amorphous Si₈₈Mg₁₂ oxynitride with 87% N", "family": "silicate glasses and oxynitrides", "design": {"base": "Si", "second": "Mg", "second_percent": 12, "third": null, "third_percent": 0, "fourth": null, "fourth_percent": 0, "nitrogen": 87}, "nominal_atomic_percent": {"Mg": 5.19, "N": 49.34, "O": 7.37, "Si": 38.09}, "method": "One cell of this glass, which learned potentials quenched from the melt and DFT then relaxed. One cell's values scatter about the glass's. Springs kept the hot anions from pairing. So fast a quench leaves more disorder than a real glass has, and the composition may really crystallise or unmix. VASP then calculated the cells in r²SCAN+rVV10 at one k-point, without spin. A cell counts as relaxed if no force is over 0.15 eV/Å. A learned potential proposes how the ions follow a strain or a field, and directions in which it slides are pinned. That can leave one cell's modulus a fifth too high. The moduli are Voigt's averages, an upper bound. Neighbours are counted within 1.32 times the cation's usual distance to its three nearest anions, and their means are over the cations. The mean bond length averages each kind of bond's median. The formation energy is from the elements' crystals and molecules, whose runs had their own cutoff and k-meshes, with no correction. The electrons' responses are plain r²SCAN's. The spectrum is of independent electrons on a finer mesh, with the empty bands raised by HSE06's shift. Tauc's line is fitted where α is 30,000 to 200,000 per cm, and no gap is given where it ends well below the cells' lowest transitions. The index is at 633 nm, from ε∞ in a finite field, with that spectrum's dispersion.", "check_against_measurements": {"summary": "Against measurements on dense films and bulk glasses of oxides and oxynitrides, this method's mean error, and its root-mean-square error in a change, were: density 1% low and 5% (45 cases); Young's modulus 18% low and 21% (29 cases); index 1% high and 3% (34 cases); dielectric constant κ 3% low and 37% (76 cases); Tauc gap 13% low and 23% (31 cases, and 1 with no value). Over amorphous materials of all sorts, they were 1% high and 2% for 50 bond lengths, and 1% high and 13% for 53 coordination numbers. No formation energy or thermal conductivity was compared.", "properties": {"density": {"bar": "met", "least_change_taken_as_resolved": "12%"}, "Young's modulus": {"bar": "missed, with an error in a change of 21% (23% among films), against a bar of 11% and 64% for predicting no change", "least_change_taken_as_resolved": "26%"}, "refractive index": {"bar": "missed, with an error in a change of 4.1% among films, against a bar of 3.5% and 19% for predicting no change", "least_change_taken_as_resolved": "7%"}, "dielectric constant κ": {"bar": "missed, with an error in a change of 37% (45% among films), against a bar of 15% and 90% for predicting no change", "least_change_taken_as_resolved": "45%"}, "Tauc gap": {"bar": "missed, with an error in a change of 23%, against a bar of 9% and 39% for predicting no change", "least_change_taken_as_resolved": "26%"}, "mean bond length": {"bar": "missed, with an error in a change of 2.7% among films, against a bar of 2% and 22% for predicting no change", "least_change_taken_as_resolved": "4%"}, "mean coordination number": {"bar": "missed, with an error in a change of 13% (15% among films), against a bar of 10% and 69% for predicting no change", "least_change_taken_as_resolved": "17%"}}}, "atoms_in_the_cell": {"Mg": 5, "N": 48, "O": 7, "Si": 37}, "density_g_per_cm3": 3.05, "youngs_modulus_gpa": 232.724, "mean_coordination": 4.19, "mean_bond_length_angstrom": 1.802, "formation_energy_ev_per_atom": -1.313, "bulk_modulus_gpa": 154.127, "shear_modulus_gpa": 93.213, "failures": [], "structure_from_the_learned_potential": {"cubic_cell_side_angstrom": 10.199, "positions_angstrom": {"Mg": [[9.3, 9.426, 9.503], [6.204, 6.341, 9.502], [3.326, 2.377, 0.793], [2.385, 7.389, 8.745], [8.239, 2.582, 5.519]], "N": [[8.36, 6.992, 2.843], [6.619, 5.78, 4.864], [6.747, 6.836, 7.322], [7.14, 4.437, 2.598], [4.264, 8.107, 6.222], [1.898, 3.959, 3.002], [1.109, 9.174, 8.619], [2.485, 0.185, 0.56], [0.982, 4.602, 5.443], [4.432, 6.057, 8.498], [6.328, 9.616, 7.524], [9.21, 2.935, 3.61], [7.534, 1.919, 8.413], [9.651, 3.893, 8.683], [8.998, 6.282, 5.533], [5.043, 9.64, 1.481], [7.33, 8.404, 5.112], [5.569, 0.082, 3.993], [0.757, 9.492, 5.788], [3.924, 8.952, 8.788], [5.056, 1.047, 9.494], [3.742, 5.732, 5.856], [6.853, 1.705, 2.183], [8.949, 9.087, 7.296], [0.964, 6.927, 7.152], [9.713, 1.744, 6.761], [1.126, 5.997, 9.792], [1.719, 7.235, 4.58], [7.429, 9.941, 10.109], [0.233, 9.363, 3.13], [7.756, 9.459, 2.532], [4.319, 7.527, 3.463], [9.831, 8.199, 0.798], [3.318, 3.182, 5.267], [5.944, 2.797, 4.67], [4.326, 0.907, 6.696], [4.069, 2.205, 2.677], [2.694, 9.668, 3.319], [2.362, 4.263, 7.88], [0.064, 1.315, 9.511], [5.855, 6.456, 1.331], [7.5, 4.021, 6.738], [0.464, 1.29, 1.99], [8.573, 0.586, 4.71], [8.85, 3.121, 0.865], [1.447, 3.542, 0.4], [4.935, 3.184, 7.601], [8.444, 5.868, 0.366]], "O": [[2.566, 1.601, 8.609], [0.955, 1.85, 4.482], [3.095, 5.845, 1.525], [6.899, 4.318, 9.326], [0.391, 5.782, 1.998], [4.568, 4.805, 3.327], [4.13, 3.769, 10.006]], "Si": [[0.67, 3.465, 4.132], [8.48, 4.306, 9.891], [4.156, 9.856, 10.198], [4.482, 6.263, 2.27], [9.535, 0.215, 6.156], [5.539, 1.685, 3.289], [3.924, 4.466, 8.621], [6.7, 3.339, 8.005], [7.256, 9.769, 4.128], [9.123, 8.484, 2.279], [6.117, 4.459, 3.968], [4.401, 9.255, 3.077], [3.426, 7.168, 4.947], [7.584, 5.6, 6.338], [3.397, 3.441, 3.556], [8.005, 3.011, 2.319], [4.688, 2.421, 5.917], [9.331, 2.186, 8.28], [4.838, 6.621, 6.958], [0.476, 8.513, 7.215], [1.564, 0.431, 9.234], [0.539, 6.268, 5.676], [7.853, 6.931, 4.424], [10.077, 6.557, 0.607], [2.549, 4.461, 6.169], [1.076, 4.459, 9.064], [4.132, 1.673, 8.223], [7.379, 8.47, 6.852], [0.18, 2.358, 0.699], [6.653, 0.504, 8.868], [1.582, 10.156, 2.066], [4.615, 9.428, 7.256], [6.781, 0.049, 1.405], [1.394, 8.898, 4.321], [7.411, 5.98, 1.8], [9.896, 1.21, 3.582], [1.707, 4.929, 1.547]]}}, "structure_relaxed_by_dft": {"cubic_cell_side_angstrom": 10.193, "positions_angstrom": {"Mg": [[9.306, 9.43, 9.501], [6.205, 6.344, 9.499], [3.32, 2.363, 0.791], [2.386, 7.381, 8.746], [8.226, 2.578, 5.5]], "N": [[8.362, 6.984, 2.841], [6.625, 5.765, 4.86], [6.738, 6.827, 7.324], [7.124, 4.432, 2.581], [4.273, 8.1, 6.218], [1.893, 3.959, 2.99], [1.109, 9.167, 8.62], [2.478, 0.189, 0.564], [0.982, 4.601, 5.438], [4.426, 6.055, 8.508], [6.321, 9.617, 7.513], [9.204, 2.938, 3.599], [7.525, 1.92, 8.41], [9.652, 3.899, 8.674], [8.996, 6.287, 5.538], [5.04, 9.632, 1.478], [7.324, 8.399, 5.112], [5.562, 0.086, 3.985], [0.749, 9.477, 5.793], [3.92, 8.938, 8.784], [5.051, 1.039, 9.483], [3.737, 5.729, 5.871], [6.857, 1.699, 2.176], [8.941, 9.079, 7.299], [0.952, 6.911, 7.171], [9.694, 1.746, 6.751], [1.139, 5.977, 9.814], [1.719, 7.232, 4.592], [7.429, 9.922, 10.1], [0.229, 9.367, 3.141], [7.748, 9.448, 2.534], [4.316, 7.525, 3.462], [9.851, 8.21, 0.809], [3.321, 3.181, 5.254], [5.947, 2.795, 4.665], [4.312, 0.908, 6.694], [4.072, 2.209, 2.665], [2.69, 9.655, 3.309], [2.368, 4.25, 7.878], [0.059, 1.317, 9.5], [5.852, 6.455, 1.331], [7.509, 4.017, 6.739], [0.436, 1.279, 1.981], [8.563, 0.585, 4.707], [8.847, 3.131, 0.857], [1.455, 3.529, 0.396], [4.938, 3.185, 7.588], [8.44, 5.881, 0.358]], "O": [[2.563, 1.597, 8.606], [0.958, 1.843, 4.476], [3.099, 5.851, 1.516], [6.893, 4.326, 9.315], [0.389, 5.775, 2.004], [4.561, 4.809, 3.326], [4.137, 3.746, 9.998]], "Si": [[0.668, 3.465, 4.129], [8.48, 4.318, 9.879], [4.152, 9.848, 10.191], [4.48, 6.268, 2.269], [9.524, 0.215, 6.152], [5.538, 1.685, 3.275], [3.925, 4.464, 8.624], [6.694, 3.339, 7.998], [7.248, 9.764, 4.131], [9.121, 8.484, 2.285], [6.117, 4.453, 3.96], [4.4, 9.251, 3.075], [3.428, 7.158, 4.95], [7.581, 5.595, 6.336], [3.389, 3.438, 3.544], [7.996, 3.013, 2.306], [4.681, 2.407, 5.9], [9.321, 2.19, 8.271], [4.831, 6.616, 6.968], [0.475, 8.501, 7.222], [1.558, 0.433, 9.23], [0.54, 6.268, 5.681], [7.851, 6.93, 4.42], [10.077, 6.563, 0.619], [2.55, 4.449, 6.163], [1.085, 4.45, 9.057], [4.13, 1.687, 8.22], [7.368, 8.459, 6.853], [0.178, 2.361, 0.695], [6.65, 0.5, 8.863], [1.571, 10.154, 2.07], [4.607, 9.424, 7.254], [6.778, 0.042, 1.403], [1.398, 8.896, 4.326], [7.407, 5.98, 1.797], [9.883, 1.206, 3.579], [1.71, 4.932, 1.526]]}}, "run_times": ["melt and quench on the learned potential PET-MAD-S 1.6 (with VASP's single points, to correct its pressure), 6 runs (97 to 102 atoms): 5,486 to 6,219 s each on 4 vCPUs (AMD EPYC, Intel Xeon).", "r²SCAN+rVV10 relaxation in VASP, 6 runs (97 to 102 atoms): 176 to 424 s each on 16 vCPUs (AMD EPYC, Intel Xeon).", "r²SCAN response to a field in VASP, 4 runs (97 to 102 atoms): 412 to 898 s each on 16 vCPUs (AMD EPYC).", "r²SCAN+rVV10 force constants in VASP, 4 runs (97 to 102 atoms): 405 to 697 s each on 16 vCPUs (AMD EPYC, Intel Xeon).", "r²SCAN+rVV10 elastic constants in VASP, 6 runs (97 to 102 atoms): 498 to 778 s each on 16 vCPUs (AMD EPYC, Intel Xeon).", "HSE06 levels in VASP, 4 runs (97 to 102 atoms): 107 to 198 s each on 16 vCPUs (AMD EPYC, Intel Xeon).", "r²SCAN optical spectrum in VASP, 4 runs (97 to 102 atoms): 346 to 650 s each on 16 vCPUs (AMD EPYC, Intel Xeon)."]}